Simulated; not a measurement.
{"film": "amorphous In–Ga–Zn oxide (In:Ga:Zn = 2:1:1)", "defect": "an oxygen vacancy", "method": "Plane-wave PAW DFT in VASP 6.6.1, with the potentials In_d, Ga_d_GW, Zn, O and H, at 450 eV, in a periodic amorphous cell of about 72 metal atoms, made self-consistent at the one k-point (¼, ¼, ¼). Each run begins with a rough one in PBEsol, which in a charged cell gives a BRMIX warning, as it starts from neutral atoms. Every run is a single point at a structure that r²SCAN relaxed in our DFT code, in a cell that a learned potential had quenched. A defect's structure is a minimum from a search about one site. It needn't be the lowest there, nor its charge the stable one. The cell has one defect for about 100 O, and a uniform background cancels any charge. Its O are matched to the perfect film's by the least movement, which also names any vacant site, and a distance from the defect is from the nearest of that site and its H. r²SCAN and LAK are meta-GGAs, and HSE06 is a screened hybrid. A quadrupole coupling, as NMR sees it, is C_Q = eQV_zz/h, where V_zz is the largest principal value in size of the electric field gradient at the nucleus, with the atoms at rest and no spin. η is that tensor's asymmetry, from 0 to 1, and near 1 the sign of C_Q means little. Q is 2.85783 for ²H, −25.58 for ¹⁷O, 772 for ¹¹⁵In, 107 for ⁷¹Ga and 122 for ⁶⁷Zn, in mb (Pyykkö, Mol. Phys. 116, 1328, 2018), the last good to 8%. The cores are frozen, so their polarisation is left out. The atoms described are any H, any hydroxyl's O, the nearest metal to any H on metal and, where electrons are trapped, the nearby metal or pair of metals whose spheres gain most s electrons in r²SCAN. Beside an H, those must also match the metals that hold the electrons in our DFT code. If that leaves no O or no metal, the most changed one is added, which is that within 4 Å whose 1s level the defect moves most, up or down. In, Ga and Zn count as bonded to O within 2.65, 2.35 and 2.5 Å, and to H within 2.45, 2.2 and 2.25, and H to O within 1.3.", "film's_making": "The film is modelled by 8 cubic, periodic and stoichiometric cells of 171 atoms, with no surface and no hydrogen of their own. A learned potential cooled each from a melt, at 10 K/ps from 1,900 to 700 K, at no pressure. r²SCAN relaxed the cells to zero pressure, though a cube keeps a shear stress of about 1 GPa, and aged them: it put a vacancy (neutral, and +2) or a proton at each O, or a hydride beside each metal atom, relaxed, undid that and relaxed again, and kept any form that was over 0.04 eV lower with no O–O or metal–metal bond. A wider search can still find lower ones. A sputtered or ALD film isn't made so, and its structure may differ.", "known_errors": "Against PySCF's r²SCAN with all electrons in 11 small molecules, the gradients at In, Ga and Zn were on average 10 to 12% too small with the usual potentials, and 2 to 4% with semicore ones, which free the next s and p shells. With either they were about 4% too small at O, and 3% too large at H. In four cells of amorphous InGaZnO₄, semicore potentials raised In's by 10%, Ga's by 9% and Zn's by 4%. No value here is corrected for that. In five defects' cells with the usual potentials, a cutoff of 600 eV or four k-points moved an element's in r²SCAN by under 1% on average. No larger cell was tried, and no second code has repeated a film.", "lab_check": "Against seven measured couplings of Zn, Ga and O in crystalline oxides and hydroxides, r²SCAN's median miss was 20%, which misses our bar of 15%, LAK's 20% and HSE06's 18%. r²SCAN's were 20 to 26% too small at three Ga, 43% at the one Zn, and up to 17% too large at three O. With semicore potentials, which we tried afterwards, its median miss was 18%. We found none at In or H, or in a film.", "series": "Quadrupole couplings: oxygen vacancies in amorphous In–Ga–Zn oxide (In:Ga:Zn = 2:1:1)", "cell": {"name": "cell 6, site 140", "atoms_with_no_defect": "In36 Ga18 Zn18 O99", "side_Å": 13.0, "film's_density_g/cm³": 6.1}, "charge": "0", "metals_about_the_vacant_site_in_the_perfect_film": "InGaZn", "atoms_within_4_Å_of_the_defect_or_described_below,_by_their_numbers_in_this_cell,_xyz_in_Å": "the vacant site: 0.00 0.00 0.00; Ga 40: 0.93 0.38 -1.12; In 9: 1.13 0.09 1.54; Zn 60: -2.49 0.17 -0.52; O 133: -2.03 -1.65 -0.95; O 143: 0.60 -0.79 -2.68; O 169: 0.77 2.10 -1.85; O 101: -0.46 0.71 2.81; O 105: 2.78 0.16 -1.57; O 165: -2.86 0.74 1.30; O 161: -2.26 2.06 -1.15; O 159: 2.80 1.42 1.18; Ga 49: -1.41 -3.07 0.07; O 85: 1.97 -1.61 2.31; O 74: -0.25 -3.14 1.49; Zn 69: -2.33 2.48 0.89; Ga 44: -2.24 0.14 2.94; Zn 64: 2.07 3.10 1.09; In 5: -0.68 -2.47 -2.96; In 28: 2.54 -1.82 -2.37; In 13: -1.11 2.35 -2.95; O 166: -2.29 -1.70 2.71", "nuclei": [{"nucleus": "¹⁷O of atom 105", "is": "the most changed O within 4 Å", "neighbours_(and_how_many_O_each_metal_has)": "Ga at 1.92 Å (3 O), In at 2.15 Å (5 O), In at 2.23 Å (6 O), In at 2.39 Å (6 O)", "from_the_defect_Å": 3.2, "in_the_perfect_film": "Ga at 1.88 Å (4 O), In at 2.12 Å (5 O), In at 2.24 Å (6 O), In at 2.65 Å (6 O)", "moved_from_there_Å": 0.2, "in_the_perfect_film_in_r²SCAN": {"C_Q_MHz": 2.83, "η": 0.72}, "C_Q_MHz": {"r²SCAN": 1.72, "LAK": 1.63, "HSE06": 1.81}, "η": {"r²SCAN": 0.46, "LAK": 0.46, "HSE06": 0.52}}, {"nucleus": "⁷¹Ga of atom 40", "is": "a metal with a share of the trapped electrons", "neighbours": "O at 1.88, 1.92 and 1.98 Å; nearest metal In at 2.69 Å", "from_the_defect_Å": 1.51, "in_the_perfect_film": "O at 1.80, 1.85, 1.88 and 1.93 Å; nearest metal In at 2.98 Å", "moved_from_there_Å": 0.3, "s_electrons_gained_in_r²SCAN": 0.1, "in_the_perfect_film_in_r²SCAN": {"C_Q_MHz": 24.3, "η": 0.75}, "C_Q_MHz": {"r²SCAN": -20.6, "LAK": -22.2, "HSE06": -21.8}, "η": {"r²SCAN": 0.88, "LAK": 0.83, "HSE06": 0.86}}, {"nucleus": "¹¹⁵In of atom 9", "is": "a metal with a share of the trapped electrons", "neighbours": "O at 2.05, 2.12 and 2.16 Å; nearest metal Ga at 2.69 Å", "from_the_defect_Å": 1.92, "in_the_perfect_film": "O at 2.03, 2.09, 2.10, 2.12 and 2.39 Å; nearest metal Zn at 3.18 Å", "moved_from_there_Å": 0.26, "s_electrons_gained_in_r²SCAN": 0.08, "in_the_perfect_film_in_r²SCAN": {"C_Q_MHz": 182, "η": 0.62}, "C_Q_MHz": {"r²SCAN": 189, "LAK": -191, "HSE06": -197}, "η": {"r²SCAN": 0.97, "LAK": 0.95, "HSE06": 0.98}}], "other_atoms_within_4_Å": {"columns": "the atom (and its neighbours), its distance from the defect in Å, C_Q in MHz in the perfect film in r²SCAN, the same here in r²SCAN, LAK and HSE06, and η here in r²SCAN", "rows": ["Zn 60 (4 O, was 5 O) 2.55 -18.2 30.8 31.2 31.0 0.43", "O 133 (In2GaZn) 2.78 -2.04 2.50 2.36 2.58 0.91", "O 143 (In3Ga) 2.86 1.71 2.07 1.98 2.07 0.84", "O 169 (In2Ga) 2.91 3.79 3.26 3.01 3.45 0.42", "O 101 (In2Ga) 2.93 4.75 4.91 4.53 5.17 0.49", "O 165 (GaZn2) 3.23 3.98 4.30 4.04 4.42 0.63", "O 161 (InGaZn2) 3.27 4.40 3.68 3.50 3.87 0.63", "O 159 (In2Zn) 3.35 5.07 5.13 4.87 5.28 0.16", "Ga 49 (4 O) 3.38 18.8 16.7 16.7 17.4 0.48", "O 85 (In3) 3.44 4.14 4.08 3.72 4.36 0.50", "O 74 (InGa2) 3.49 5.20 5.07 4.72 5.30 0.61", "Zn 69 (4 O) 3.52 -36.8 -37.0 -36.9 -39.5 0.13", "Ga 44 (4 O) 3.70 -11.9 -9.3 -9.4 -9.7 0.93", "Zn 64 (3 O) 3.89 53.2 51.6 52.3 52.2 0.55", "In 5 (6 O) 3.91 223 229 226 241 0.55", "In 28 (5 O) 3.92 169 197 196 208 0.93", "In 13 (5 O) 3.93 -339 -340 -337 -360 0.21", "O 166 (InGa2) 3.93 4.98 5.08 4.75 5.34 0.21"]}, "run_times": ["r²SCAN ground state, with core levels and field gradients, in VASP, 2 runs (170 to 171 atoms): 548 to 719 s each on 16 vCPUs (AMD EPYC).", "LAK ground state, with core levels and field gradients, in VASP (170 atoms): 795 s on 16 vCPUs (AMD EPYC).", "HSE06 ground state, with core levels and field gradients, in VASP (170 atoms): 4,334 s on 16 vCPUs (AMD EPYC)."]}